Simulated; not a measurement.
{"formula": "Ir7Zn", "space_group": "Fm-3m", "property": "electric field gradients and quadrupole couplings", "method": {"name": "r²SCAN", "program": "dft", "known_error": "These runs use's own PAW data, which differ from the ground state's."}, "notes": ["The gradients are for atoms at rest. Vzz is the tensor's principal value of largest size. A coupling is the size of eQVzz/h, for the isotope's tabulated quadrupole moment Q (Stone, IAEA, INDC(NDS)-0833, 2021). A site's number counts its element's sites in the structure's order.", "Spin–orbit coupling is left out, which can move the gradients at and beside Ir. In our tests it moved some heavy elements' by next to nothing, and Bi's in Bi₂Se₃ by over half."], "caution": "Some of these results are doubtful; see the notes after them.", "values": {"sites": {"Ir1": {"Vzz_1e21_V_per_m2": 0.0}, "Ir2": {"Vzz_1e21_V_per_m2": 9.27, "asymmetry": 0.29, "Vzz_axis": "along ⟨110⟩ (towards a neighbouring Ir)", "isotope": "191Ir", "quadrupole_coupling_size_MHz": 183, "highest_NQR_line_MHz": 92.8}, "Zn": {"Vzz_1e21_V_per_m2": 0.0}}}, "structure": {"cell": {"a": 7.674}, "sites": [["Ir", "4a", 0, 0, 0], ["Ir", "24d", 0, 0.25, 0.25], ["Zn", "4b", 0.5, 0.5, 0.5]], "relaxed_in": "r²SCAN", "starting_structure": "a calculated one from the Alexandria database"}, "ground_state": {"method": "r²SCAN", "program": "dft", "energy_above_hull_meV_per_atom": 16, "magnetic_order": "none"}, "notes_on_the_results": {"notes": ["At Ir2, a coarser mesh of k-points changes the gradient by 5%.", "By Löwdin's projections in the DFT code, Ir2's d orbitals hold 7.95 electrons, and dxy + dx²−y² − (dxz + dyz)/2 − dz² is +0.20, with z along the axis of Vzz. These counts move charge from anions to cations, so they compare only between sites with like neighbours, and to about 0.03 electron. A positive imbalance makes Vzz more positive, but uneven p orbitals, which aren't counted, often outweigh it.", "The gradient at Ir2 is less sure than the known error says."]}, "run_times": {"this_property": ["r²SCAN single point with electric field gradients (8 atoms, 15×15×15 k-mesh): 49 s on 4 vCPUs (Intel Xeon).", "r²SCAN single point with electric field gradients on a coarser k-mesh as a check (8 atoms, 12×12×12 k-mesh): 26 s on 4 vCPUs (Intel Xeon).", "r²SCAN single point (8 atoms, 9×9×9 k-mesh): 11 s on 4 vCPUs (AMD EPYC).", "Together these used 5.7 vCPU-minutes."]}}